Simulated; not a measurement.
{"formula": "Sr3CoRuO6", "space_group": "C2/c", "property": "effective masses", "method": {"name": "r²SCAN+U without spin–orbit coupling or phonons, as the bare bands' conductivity masses, averaged over each edge's carriers at 300 K", "program": "The DFT code and BoltzTraP2 26.3.1"}, "notes": ["A carrier's mass is the harmonic mean over directions.", "The distance to the next band is the least at one k-point, among the states within 0.1 eV of the edge.", "The masses are averaged over magnetic domains.", "The moments are held in their order, which a real crystal may have lost at 300 K. Another order, even of nearly the same energy, can halve or double a heavy mass.", "Values are capped at 50 mₑ. A heavier mass is only rough, and the interpolation's noise can make it far too light.", "These masses can depend strongly on the U, and with the same U two codes differed by a quarter in one of our tests. Real carriers in such a crystal may hop as small polarons, which are left out.", "The remaining notes are on the crystal's structure and ground state.", "r²SCAN+U can choose the wrong magnetic order, or give one to a crystal that really has none.", "With a U, an order of the d orbitals can distort a crystal far more than it really does."], "caution": "Some of these results are doubtful; see the notes after them.", "values": {"electron_mass_mₑ": 6.7, "electron_masses_by_direction_mₑ": {"along b": 4.6, "normal to the bc plane": 4.6, "along c": "over 50"}, "electron_density_of_states_mass_mₑ": 7.2, "effective_density_of_conduction_states_at_300_K_per_cm3": 4.8e+20, "distance_to_the_next_conduction_band_of_its_spin_eV": 0.02, "hole_mass_mₑ": 14, "hole_masses_by_direction_mₑ": {"along b": 9.1, "at 2° from the normal to the bc plane": 10, "at 2° from c": "over 50"}, "hole_density_of_states_mass_mₑ": 12, "effective_density_of_valence_states_at_300_K_per_cm3": 1e+21, "distance_to_the_next_valence_band_of_its_spin_eV": 0.0}, "structure": {"cell": {"a": 9.116, "b": 9.638, "c": 6.794, "beta": 92.68}, "sites": [["Sr", "4e", 0, 0.1148, 0.25], ["Sr", "8f", 0.1832, 0.4323, 0.3897], ["Co", "4e", 0, 0.7637, 0.25], ["Ru", "4c", 0.25, 0.25, 0], ["O", "8f", 0.0695, 0.3484, 0.0544], ["O", "8f", 0.1224, 0.0868, 0.9082], ["O", "8f", 0.2145, 0.3141, 0.7142]], "relaxed_in": "r²SCAN+U (U = 2.3 eV on Co)", "starting_structure": "a calculated one from the Materials Project"}, "ground_state": {"method": "r²SCAN+U", "program": "dft", "energy_above_hull_meV_per_atom": 0, "magnetic_order": "antiferromagnetic"}, "notes_on_the_results": {"notes": ["Electrons: 4.56 mₑ along b, 4.62 normal to the bc plane and 73 along c, with a harmonic mean of 6.68. Their density-of-states mass, with all bands and valleys, is 7.17 mₑ. At the edge's own wavevector, the next band of its spin lies 0.13 eV higher. Among the states within 0.1 eV of the edge, that vertical distance falls to about 0.02 eV.", "Holes: 9.08 mₑ along b, 10.5 at 2° from the normal to the bc plane and 70 at 2° from c, with a harmonic mean of 13.6. Their density-of-states mass, with all bands and valleys, is 11.9 mₑ. At the edge's own wavevector, the next band of its spin lies 0.06 eV lower. Among the states within 0.1 eV of the edge, that vertical distance falls to zero.", "The gap of these bands, 0.70 eV, is well under HSE06's, 2.15, but HSE06 can overstate the gaps of such compounds, so either may be the nearer.", "The magnetic cell is twice as large as the crystal's primitive cell. That folds the bands, so the next band can be the same one, brought from another wavevector.", "The remaining notes are on the crystal's structure and ground state.", "The crystal's relaxation began in space group R-3c with 22 atoms in the primitive cell, and didn't keep that symmetry.", "The lowest calculated mixture of competing phases rests on the fitted energy of Co, with which that metal's compounds are usually off by 0.1 eV for each of its atoms, and seldom by over 0.3. Alloys and other metal-rich compounds of Co are left out in r²SCAN+U, and one of them might lower the mixture.", "The crystal has moments on Ru, which has no U, and in our tests on such compounds the gap in r²SCAN+U was typically a third of HSE06's.", "The ground state leaves out spin–orbit coupling, which is strong on Ru, and can change or remove the moments, and with them the order and any gap."], "on_the_method": {"known_error": "We have no test on magnets or on bands as narrow as its electrons' and holes', whose masses depend strongly on the functional and the U, and whose real carriers often hop as small polarons."}}, "run_times": {"this_property": ["r²SCAN+U single point with band energies, 5 runs (44 atoms, 64 k-points, spin-polarised): from 70 s (bands at 1 k-point) to 6.6 min (bands at 303 k-points) on 16 vCPUs (AMD EPYC), summing to 22 min.", "BoltzTraP2, band interpolation and Boltzmann transport (44 atoms, 16 bands, 321 irreducible k-points): 7 s on 4 vCPUs (AMD EPYC).", "Together these used 5.9 vCPU-hours."]}}